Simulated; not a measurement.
{"formula": "RbFe2Se3", "space_group": "Cmcm", "property": "effective masses", "method": {"name": "r²SCAN+rVV10 without spin–orbit coupling or phonons, as the bare bands' conductivity masses, averaged over each edge's carriers at 300 K", "program": "The DFT code and BoltzTraP2 26.3.1", "known_error": "We have no test on magnets or on bands as narrow as its electrons', whose masses depend strongly on the functional, and whose real carriers often hop as small polarons."}, "notes": ["A carrier's mass is the harmonic mean over directions.", "The distance to the next band is the least at one k-point, among the states within 0.1 eV of the edge.", "The masses are averaged over magnetic domains.", "Spin–orbit coupling splits a degenerate valence top, and can make the holes' density-of-states mass lighter.", "The moments are held in their order, which a real crystal may have lost at 300 K. Another order, even of nearly the same energy, can halve or double a heavy mass.", "The remaining notes are on the crystal's structure and ground state.", "Without a U, the gap in r²SCAN+rVV10 of a compound with moments on an open d shell can be several times too narrow.", "r²SCAN+rVV10 can choose the wrong magnetic order, or give one to a crystal that really has none."], "values": {"electron_mass_mₑ": 4.4, "electron_masses_by_direction_mₑ": {"along c": 3.5, "along b": 4.9, "along a": 5.2}, "electron_density_of_states_mass_mₑ": 6.0, "effective_density_of_conduction_states_at_300_K_per_cm3": 3.7e+20, "distance_to_the_next_conduction_band_of_its_spin_eV": 0.0, "hole_mass_mₑ": 1.5, "hole_masses_by_direction_mₑ": {"along c": 0.95, "along a": 1.7, "along b": 2.5}, "hole_density_of_states_mass_mₑ": 2.1, "effective_density_of_valence_states_at_300_K_per_cm3": 7.7e+19, "distance_to_the_next_valence_band_of_its_spin_eV": 0.0}, "structure": {"cell": {"a": 9.405, "b": 11.617, "c": 5.692}, "sites": [["Rb", "4c", 0, 0.1645, 0.25], ["Fe", "8e", 0.357, 0, 0], ["Se", "4c", 0, 0.6246, 0.25], ["Se", "8g", 0.2207, 0.8846, 0.25]], "relaxed_in": "r²SCAN+rVV10", "starting_structure": "a calculated one from the Materials Project"}, "ground_state": {"method": "r²SCAN+rVV10", "program": "dft", "energy_above_hull_meV_per_atom": 0, "magnetic_order": "antiferromagnetic"}, "notes_on_the_results": {"notes": ["Two bands of one spin meet at the valence top.", "The magnetic cell is twice as large as the crystal's primitive cell. That folds the bands, so the next band can be the same one, brought from another wavevector."]}, "run_times": {"this_property": ["r²SCAN+rVV10 single point with band energies, 6 runs (24 atoms, 64 k-points, spin-polarised): from 27 s (bands at 2 k-points) to 2.9 min (bands at 320 k-points) on 16 vCPUs (AMD EPYC), summing to 11 min.", "BoltzTraP2, band interpolation and Boltzmann transport (24 atoms, 36 bands, 484 irreducible k-points): 9 s on 4 vCPUs (AMD EPYC).", "Together these used 3.0 vCPU-hours."]}}